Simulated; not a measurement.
{"formula": "Ba2Ir5B4", "space_group": "Fmmm", "property": "electric field gradients and quadrupole couplings", "method": {"name": "r²SCAN", "program": "our DFT code", "known_error": "These runs use's own PAW data, which differ from the ground state's."}, "notes": ["The gradients are for atoms at rest. Vzz is the tensor's principal value of largest size. A coupling is the size of eQVzz/h, for the isotope's tabulated quadrupole moment Q (Stone, IAEA, INDC(NDS)-0833, 2021). A site's number counts its element's sites in the structure's order.", "Spin–orbit coupling is left out, which can move the gradients at and beside Ir. In our tests it moved some heavy elements' by next to nothing, and Bi's in Bi₂Se₃ by over half."], "caution": "Some of these results are doubtful; see the notes after them.", "values": {"sites": {"Ba": {"Vzz_1e21_V_per_m2": -18.9, "asymmetry": 0.83, "isotope": "137Ba", "quadrupole_coupling_size_MHz": 108, "highest_NQR_line_MHz": 59.8}, "Ir1": {"Vzz_1e21_V_per_m2": -35.6, "asymmetry": 0.62, "Vzz_axis": "along c", "isotope": "191Ir", "quadrupole_coupling_size_MHz": 702, "highest_NQR_line_MHz": 373}, "Ir2": {"Vzz_1e21_V_per_m2": 23.3, "asymmetry": 0.56, "Vzz_axis": "at 73° to its shortest bond (to B)", "isotope": "191Ir", "quadrupole_coupling_size_MHz": 461, "highest_NQR_line_MHz": 242}, "Ir3": {"Vzz_1e21_V_per_m2": 33.8, "asymmetry": 0.08, "Vzz_axis": "along b", "isotope": "191Ir", "quadrupole_coupling_size_MHz": 667, "highest_NQR_line_MHz": 334}, "B": {"Vzz_1e21_V_per_m2": 0.63, "asymmetry": 0.58, "isotope": "11B", "quadrupole_coupling_size_MHz": 0.613, "highest_NQR_line_MHz": 0.323}}}, "structure": {"cell": {"a": 5.639, "b": 10.473, "c": 11.314}, "sites": [["Ba", "8i", 0, 0, 0.3555], ["Ir", "4a", 0, 0, 0], ["Ir", "8e", 0.25, 0.25, 0], ["Ir", "8f", 0.25, 0.25, 0.25], ["B", "16m", 0, 0.1669, 0.1268]], "relaxed_in": "r²SCAN", "starting_structure": "a calculated one, made by putting other elements into a structure from the Materials Project or the Crystallography Open Database and relaxing it with the learned potential PET-OMat"}, "ground_state": {"method": "r²SCAN", "program": "our DFT code", "energy_above_hull_meV_per_atom": 11, "magnetic_order": "none"}, "repeats": [{"of": "a calculation of field gradients", "report": ["Electric field gradients at Ir, by VASP in r²SCAN, for the crystal at rest. Vzz is the tensor's principal value of largest size, in 10²¹ V/m², and η its asymmetry. C_Q is the size of eQVzz/h, for ¹⁹¹Ir, which has spin 3/2 and Q = +816 mb. Every atom is held where it was in our DFT code's calculation of the field gradients.", "Ir1: Vzz = +42.5 along a and η = 0.71, so ¹⁹¹Ir has C_Q = 839 MHz and its NQR line at 453 MHz.", "Ir2: Vzz = +36.3 at 80° to its shortest bond (to B) and η = 0.28, so ¹⁹¹Ir has C_Q = 717 MHz and its NQR line at 363 MHz.", "Ir3: Vzz = +50.2 along b and η = 0.04, so ¹⁹¹Ir has C_Q = 991 MHz and its NQR line at 496 MHz.", "Of these sites Ir3 counts, since its gradient is the largest.", "Vzz at other sites: Ba −18.4 (with η = 0.82, so of unsure sign), B +0.71.", "Spin–orbit coupling is left out, which can move the gradients at and beside Ir.", "The number of sites follows from the structure, which the repeat holds, so it isn't checked.", "In our repeats of about 150 crystals, VASP's gradients of over 10²¹ V/m² at Os to Hg differed in size from those of our DFT code by a median 19%, and were the larger four times in five."]}], "notes_on_the_results": {"notes": ["By Löwdin's projections in our DFT code, Ir1's d orbitals hold 7.87 electrons, and dxy + dx²−y² − (dxz + dyz)/2 − dz² is −0.01, with z along the axis of Vzz; Ir2's d orbitals hold 7.87 electrons, and dxy + dx²−y² − (dxz + dyz)/2 − dz² is −0.29, with z along the axis of Vzz; Ir3's d orbitals hold 7.84 electrons, and dxy + dx²−y² − (dxz + dyz)/2 − dz² is −0.42, with z along the axis of Vzz. These counts move charge from anions to cations, so they compare only between sites with like neighbours, and to about 0.03 electron. A positive imbalance makes Vzz more positive, but uneven p orbitals, which aren't counted, often outweigh it.", "The gradient at Ir1, Ir2 and Ir3 is less sure than the known error says.", "At Ba and B, a coarser mesh of k-points may change the gradient by up to a quarter, or by 0.04 × 10²¹ V/m² where it is small.", "Where the asymmetry is near 1, Vzz's sign and axis say little."]}, "run_times": {"this_property": ["Our DFT code, r²SCAN single point with electric field gradients (11 atoms, 1,215 k-points): 93 s on 4 vCPUs (Intel Xeon).", "Our DFT code, r²SCAN single point with electric field gradients on a coarser k-mesh as a check (11 atoms, 640 k-points): 37 s on 4 vCPUs (Intel Xeon).", "Our DFT code, r²SCAN single point (11 atoms, 640 k-points): 12 s on 16 vCPUs (AMD EPYC).", "Together these used 12 vCPU-minutes."]}}